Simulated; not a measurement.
{"formula": "Sn", "space_group": "P6/mmm", "property": "orbital make-up of the electronic states", "method": {"name": "r²SCAN, with Löwdin's projections of the states", "program": "our DFT code", "known_error": "In our tests on 61 crystals, our DFT code and VASP agreed within 0.05 eV on a centre and 1 point on a share nine times in ten, but another choice of orbitals often changes a share by 10 to 60% of itself, and typically moves a centre by 0.1 eV, or by 0.3 for an early metal's d and 0.7 for a metal's p."}, "notes": ["Our DFT code projects the states on free atoms' orbitals, made orthogonal by Löwdin's method, and our own script averages over energy, so counts and shares are approximate.", "A shell's centre is the mean energy of the middle 80% of its filled states, over all its element's atoms, and its marks are the means around their 10% and 90% points. Its count includes its share of the bonds, so a formally empty shell has one too.", "Energies are from the Fermi level, and states are counted down to −17 eV. A shell may have gaps between its marks, so its centre is a mean and needn't be a level. Weight in a distant band can pull a mark far out, and the centre too.", "Densities of states are of both spins, and are converged to about 5%, except beside narrow peaks and in dips. Those at the Fermi level are averaged over about 0.1 eV, so beside a steep edge they take in its tail.", "The rest of the states lies in shells that aren't named, such as most elements' outer s, or in no orbital, as between the atoms.", "These states are calculated without spin–orbit coupling, which would split Sn 5p.", "The remaining notes are on the crystal's structure and ground state.", "r²SCAN puts grey tin, the reference for Sn, about 0.1 eV per atom too far below white tin, the metal (against the real difference in Mehl et al., arXiv:2010.07168). So a metal's formation energy can be about 0.1 eV too high for each Sn atom, as our fit to measured intermetallics also finds, with a wide scatter. That changes its energy above the hull only where elemental Sn is a competing phase."], "caution": "The crystal's structure or ground state is in some doubt; see the notes after the results.", "structure": {"cell": {"a": 3.241, "c": 3.025}, "sites": [["Sn", "1a", 0, 0, 0]], "relaxed_in": "r²SCAN", "starting_structure": "a calculated one from the Open Quantum Materials Database"}, "values": {"filled_shells": {"Sn 5s": {"electrons_per_atom": 1.6, "centre_eV": -6.9, "lower_mark_eV": -10.1, "upper_mark_eV": -2.4}, "Sn 5p": {"electrons_per_atom": 2.4, "centre_eV": -3.24, "lower_mark_eV": -8.4, "upper_mark_eV": -0.6}}, "states_at_the_fermi_level_per_eV_per_atom": 0.47, "mean_states_per_eV_per_atom_in_ranges_from_the_fermi_level": {"−1.5 to 0 eV": 0.49, "−0.3 to 0 eV": 0.45, "0 to 0.3 eV": 0.47, "0 to 1.5 eV": 0.48}, "shares_at_the_fermi_level_percent": {"Sn 5p": 80, "Sn 5s": 17, "the rest": 3}, "states_at_the_fermi_level_per_eV_per_atom_of_its_element": {"Sn 5s": 0.08, "Sn 5p": 0.38}}, "ground_state": {"method": "r²SCAN", "program": "our DFT code", "energy_above_hull_meV_per_atom": 136, "magnetic_order": "none"}, "notes_on_the_results": {"notes": ["Within 1.5 eV of the Fermi level the density of states, per eV and atom and averaged over about 0.1 eV, is highest (0.60) at the lower end of that range. Within 1.5 eV of the Fermi level it is lowest (0.45) at −0.30 eV.", "The remaining notes are on the crystal's structure and ground state.", "The crystal's relaxation began in space group Cmcm with 2 atoms in the primitive cell, and ended within 0.03 Å of the higher symmetry of space group P6/mmm.", "Another structure of this formula, a measured one (COD 9008568) in space group Fd-3m, lies 135 meV per atom below the crystal."]}, "run_times": {"this_property": ["Our DFT code, r²SCAN single point with density of states (1 atom, 2,028 k-points, 11,638-point k-mesh for the density of states): 5 s on 4 vCPUs (AMD EPYC)."]}}